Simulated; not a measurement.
{"formula": "Ba3HfV2O9", "space_group": "C2", "property": "altermagnetism and spin splitting", "method": {"name": "r²SCAN+U (U = 1 eV on V)", "program": "dft", "known_error": "Its classing of a given order agreed with a second analysis for all 137 antiferromagnets in our tests, so it is as sure as the calculated order and structure."}, "notes": ["These values belong to the calculated collinear order, which may well not be the real one, and another order would have others.", "The values leave out spin–orbit coupling.", "The remaining notes are on the crystal's structure and ground state.", "r²SCAN+U can choose the wrong magnetic order, or give one to a crystal that really has none.", "A U can give moments to a compound with one d electron that really has none, as it does the metal SrVO₃, and VO₂, whose ions really pair.", "With a U, an order of the d orbitals can distort a crystal far more than it really does."], "caution": "The crystal's structure or ground state is in some doubt; see the notes after the results.", "structure": {"cell": {"a": 9.93, "b": 5.694, "c": 7.002, "beta": 90.55}, "sites": [["Ba", "2a", 0, 0, 0], ["Ba", "4c", 0.1668, 0.4994, 0.328], ["Hf", "2b", 0, 0.998, 0.5], ["V", "4c", 0.1633, 0.49, 0.8342], ["O", "2a", 0, 0.5068, 0], ["O", "4c", 0.0836, 0.2579, 0.6727], ["O", "4c", 0.0883, 0.7419, 0.6778], ["O", "4c", 0.171, 0.9999, 0.3314], ["O", "4c", 0.2457, 0.2853, 0.9914]], "relaxed_in": "r²SCAN+U (U = 1 eV on V)", "starting_structure": "a calculated one from the Alexandria database"}, "values": {"is_altermagnet": false, "largest_spin_moment_within_a_sphere_μB": 0.75}, "ground_state": {"method": "r²SCAN+U", "program": "dft", "energy_above_hull_meV_per_atom": 50, "magnetic_order": "antiferromagnetic"}, "notes_on_the_results": {"notes": ["In the calculated order, spins are parallel out to 4.01 Å, and opposed in all of the V–V pairs at 4.05 Å and in all at 5.67 Å. The real crystal's pattern can be another.", "It isn't an altermagnet, since a translation takes one spin's atoms to the other's, which makes the two spins' bands the same at every k-point. None of the orders that were searched is one.", "The remaining notes are on the crystal's structure and ground state.", "The crystal's relaxation began in space group P-3m1 with 15 atoms in the primitive cell, and didn't keep that symmetry.", "The lowest calculated mixture of competing phases rests on the fitted energy of V, with which that metal's compounds are usually off by 0.1 eV for each of its atoms, and seldom by over 0.3. Alloys and other metal-rich compounds of V are left out in r²SCAN+U, and one of them might lower the mixture."]}}